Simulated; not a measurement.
{"formula": "La4RhIn12", "space_group": "Im-3m", "property": "electron–phonon coupling and superconductivity", "method": {"name": "Harmonic phonons and their coupling to the electrons by linear response in r²SCAN, without spin–orbit coupling, and then the isotropic Eliashberg equations, with an assumed μ* of 0.13, the conventional value (arXiv:cond-mat/9604124), which we take at the phonons' root mean square energy", "program": "dft", "known_error": "In our tests on 39 superconductors it gave 0.3 to 5.5 times the measured transition temperature, and typically 1.3 times, on 20 its λ was typically 1.5 times the value inferred from experiment, and a few metals that hardly superconduct, or don't, got transitions of up to 12 K."}, "notes": ["The mesh of phonons stands for a supercell 17 Å wide. The electrons' smearing of 0.4 eV, with which the phonons were calculated, can hide a weak charge-density wave. For the sums over the Fermi surface, the phonons and their coupling were interpolated onto a much denser mesh.", "A transition temperature of zero means that none was found down to 0.1 K."], "caution": "Some of these results are doubtful; see the notes after them.", "structure": {"cell": {"a": 9.573}, "sites": [["La", "8c", 0.25, 0.25, 0.25], ["Rh", "2a", 0, 0, 0], ["In", "12d", 0.25, 0, 0.5], ["In", "12e", 0.2807, 0, 0]], "relaxed_in": "r²SCAN", "starting_structure": "a calculated one from the Alexandria database"}, "values": {"electron_phonon_coupling_lambda": 0.29, "lambda_by_the_element_that_moves": {"La": 0.07, "Rh": 0.01, "In": 0.2}, "three_lowest_branches_share_of_lambda_percent": 11, "most_strongly_coupled_share_of_the_zone_that_gives_half_of_lambda_percent": 47, "superconducting_temperature_K": 0.0, "superconducting_temperature_at_other_mu_star_K": {"0.10": 0, "0.16": 0}, "superconducting_temperature_anisotropic_K": 0.0, "sommerfeld_coefficient_with_phonon_enhancement_mJ_per_K2_per_mol_of_formula_units": 17, "states_of_both_spins_at_fermi_level_per_eV_per_atom": 0.33, "plasma_energy_eV": 3.3, "root_mean_square_fermi_speed_1e6_m_per_s": 0.58, "coupling_weighted_logarithmic_mean_phonon_energy_meV": 11, "coupling_weighted_root_mean_square_phonon_energy_meV": 12, "lambda_times_mean_square_phonon_energy_meV2": 44, "phonon_energy_below_which_half_of_lambda_lies_meV": 12, "highest_phonon_energy_meV": 22}, "ground_state": {"method": "r²SCAN", "program": "dft", "energy_above_hull_meV_per_atom": 0, "magnetic_order": "none"}, "notes_on_the_results": {"notes": ["With an eighth of the points on the mesh for the Fermi surface, λ comes out 3% lower. The full mesh's density of states is within 3% of the converged one. The phonons' own mesh wasn't refined."]}, "run_times": {"this_property": ["r²SCAN single point, 2 runs (17 atoms): 13 s (3×3×3 k-mesh) and 24 s (6×6×6 k-mesh) on 4 vCPUs (Intel Xeon).", "r²SCAN relaxation (17 atoms, 5×5×5 k-mesh, 2 steps): 8 s on 16 vCPUs (Intel Xeon).", "r²SCAN DFPT electron–phonon coupling with its ground state, Boltzmann resistivity and Eliashberg equations (17 atoms, 4×4×4 k-mesh, 2×2×2 q-mesh, 10×10×10 fine k- and q-mesh): 26 min on 60 vCPUs (Intel Xeon).", "Together these used 26 vCPU-hours."]}}